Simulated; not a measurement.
{"step": "AlH(N(CH3)2)2* → AlH(N(CH3)2)* + N(CH3)2*", "face": "θ-CuAl₂(001)", "about": "Part of a network of reactions for the thermal atomic layer deposition of CuAl2 on itself. The slab was cut from the crystal at rev-vdW-DF2's lattice (a = 6.044, c = 4.870 Å), and is 7.1 Å thick, with its lowest 55% of atoms held and Al outermost. In rev-vdW-DF2 it had the lowest surface energy of 29 endings of 9 low-index faces that aren't polar, each in its smallest cell, at chemical potentials midway between those of the film's equilibria with its two neighbouring solids. In rev-vdW-DF2's tests of this slab with Cl, CO and an adatom, a finer k-mesh than the energies' moved an energy of adsorption by up to 0.07 eV (5.8%), a wider cell (where the site was the same) by 0.02 eV (1.8%), and more held layers by 0.10 eV (8.0%), where the percentages are of those energies' mean size. The film is taken to be this form of the crystal, though it may grow in another, or be amorphous.", "method": "Plane-wave PAW DFT in our DFT code. rev-vdW-DF2 made the structures and vibrations, from starts that learned potentials proposed, and r²SCAN+rVV10, optB88-vdW and RPBE are single points on those structures. optB88-vdW is close kin to rev-vdW-DF2, so their agreement shows little, and RPBE has no dispersion, so it binds large fragments too weakly. A star marks what is adsorbed. Each fragment is alone in its cell on a clean face, where a film that grows is crowded and rough. Energies are electronic, with no zero-point energy unless they say so. The slab is Al64Cu24, with its lowest 48 atoms held, in a cell of 1.46 nm² by 25 Å, with a dipole correction. Its k-mesh is 3×3 for structures and 3×3 for energies, which are extrapolated from a Gaussian smearing of 0.2 eV. Each energy had a search for lower electronic states. rev-vdW-DF2's also tested for a magnet, and the other methods have spin only where it found one. Wavenumbers are with the slab held still, so by the reduced mass the stretch of a bond to one of its atoms is too low, by up to about half where that atom is much the lighter. Reactants and products are each at their lowest found, and apart, from runs that aren't among those timed here. Free molecules and solids were relaxed in rev-vdW-DF2 too, in cells and meshes of their own, and each method has one cutoff for them and the slab. Atoms count as bonded within 1.22 times the sum of their covalent radii plus 0.1 Å, and hollows of different stacking aren't told apart.", "search": "The learned potential PET-MAD began 18 scans and 40 guesses with the bonds half made, and refined the lowest, which it also tried at 24 other places. Another learned potential climbed from 32 copies of the lowest tops. DFT tried 1 of the lowest paths, and a lower one may exist. Moves between sites and conformers are taken to be faster than the step. One calculator jumped between all these structures, which is the likely cause of any warning on its trajectory's energy.", "known_errors": ["Against 15 barriers of small molecules on Ru, Rh, Ir and NiAl, derived from measurements (three are those of functionals that match molecular beams, one of them RPBE), the mean absolute error was 0.41 eV (46% of the mean size) in rev-vdW-DF2, 0.50 (55%) in r²SCAN+rVV10, 0.35 (39%) in optB88-vdW and 0.16 (18%) in RPBE. On average rev-vdW-DF2 put the 7 from the gas 0.56 eV (77%) too low, the 5 splittings on the surface 0.29 eV (31%) too low and the 3 recombinations 0.28 eV (22%) too high. In rev-vdW-DF2, 29 differences between them of over 0.2 eV (0.87 on average) were 58% off, and 86% had the right sign. So rev-vdW-DF2 missed our pass mark (0.2 eV and 25%, with differences under 50% off and 85% right in sign). RPBE met it. Trends between faces are barely tested. No measured case had a halogen, a precursor or a large ligand, or was on Mo or a silicide.", "In all 26 whole reactions that were checked against tabulated enthalpies (of metal halides, carbonyls and RuO₄), all four methods put the way from the gaseous precursor to the film too far uphill, by a mean 1.6 to 1.9 eV a molecule (47% to 57% of the mean size). Their spread doesn't show this error, and how it's shared among the steps is unknown.", "A random 162 steps were searched again on PET-MAD alone, about three times as hard and from another seed. In rev-vdW-DF2 its top was over 0.1 eV lower (about 14% of a typical barrier) in 24, and that much higher in 11. Only 10 of the lower ones were converged saddles that lead to the products, and those were at most 0.5 eV lower.", "As a test of the program alone, VASP made r²SCAN+rVV10 single points on the same structures for 1099 steps of smaller fragments without spin. Its barriers differed from our DFT code's by a mean 0.004 eV (0.6% of their mean size), and by at most 0.03."], "outcome": "The top is a saddle that was converged on DFT's forces, with a negative curvature along its mode. DFT relaxations from its two sides gave the structures before and after it. Those could stop at 0.05 eV/Å, so either may be a shelf and no true minimum.", "top_above_the_reactants_eV": {"rev-vdW-DF2": 0.54, "r²SCAN+rVV10": 0.65, "optB88-vdW": 0.5, "RPBE": 0.42, "range": "0.23 eV, 44% of their mean size (0.15 eV without RPBE)"}, "top_above_the_free_molecule_eV": {"rev-vdW-DF2": -2.13, "r²SCAN+rVV10": -2.3, "optB88-vdW": -2.24, "RPBE": -0.85, "range": "1.45 eV, 77% of their mean size (0.17 eV without RPBE)", "signs": "agree"}, "reaction_energy_eV": {"rev-vdW-DF2": 0.26, "r²SCAN+rVV10": 0.24, "optB88-vdW": 0.25, "RPBE": 0.14, "range": "0.12 eV, 54% of their mean size (0.02 eV without RPBE)", "signs": "agree"}, "rates": {"about": "By transition-state theory, at kT/h over the highest in free energy of the top and the two sides, with no tunnelling, diffusion or count of equivalent paths. Where two fragments meet, a constant is per site, and is to be multiplied by both coverages. The adsorbate's atoms vibrate harmonically on a rigid slab, with imaginary modes and those under 50 cm⁻¹ raised to that, which understates the entropy of what is loosely bound.", "°C": [200, 300, 400], "forward": {"rev-vdW-DF2_zero_point_change_to_the_top_eV": -0.07, "rev-vdW-DF2_prefactor_over_the_top_at_300_°C_per_s": "2.1e+13", "log10_rate_constant_per_s": {"rev-vdW-DF2": [8.2, 9.2, 9.9], "r²SCAN+rVV10": [7.0, 8.2, 9.0], "optB88-vdW": [8.7, 9.5, 10.2], "RPBE": [9.5, 10.2, 10.7], "range": [2.5, 2.0, 1.7], "range_without_RPBE": [1.7, 1.3, 1.2]}}, "backward": {"rev-vdW-DF2_zero_point_change_to_the_top_eV": -0.01, "rev-vdW-DF2_prefactor_over_the_top_at_300_°C_per_s": "3.2e+12", "log10_rate_constant_per_s": {"rev-vdW-DF2": [9.6, 10.1, 10.5], "r²SCAN+rVV10": [8.2, 8.9, 9.5], "optB88-vdW": [9.9, 10.4, 10.7], "RPBE": [9.5, 10.1, 10.4], "range": [1.7, 1.5, 1.2], "range_without_RPBE": [1.7, 1.5, 1.2]}}, "from_the_gas": {"about": "Of an ideal gas that is trapped at every collision, and then either leaves or takes this step, on 15 sites a nm².", "collisions_per_site_and_s_at_10_Pa": [7500.0, 6800.0, 6300.0], "log10_chance_per_collision": {"rev-vdW-DF2": [0.0, 0.0, 0.0], "r²SCAN+rVV10": [0.0, 0.0, 0.0], "optB88-vdW": [0.0, 0.0, 0.0], "RPBE": [0.0, -0.1, -0.3], "range": [0.0, 0.1, 0.3], "range_without_RPBE": [0.0, 0.0, 0.0]}}}, "in_rev-vdW-DF2": {"apart": {"AlH(N(CH3)2)2*": "Al to 3 Al; N to 1 Al (×2)", "AlH(N(CH3)2)*": "Al to 3 Al; N to 1 Al", "N(CH3)2*": "N to 2 Al"}, "along_the_path": {"before": {"eV_against_the_top_on_the_structures_mesh": -0.39, "parting_Al1–N6_Å": 2.15, "bonded": "Al to 2 Al; N to 1 Al (×2)"}, "top": {"eV_against_the_top_on_the_structures_mesh": 0.0, "parting_Al1–N6_Å": 3.51, "bonded": "Al to 3 Al; N to 1 Al (×2)"}, "after": {"eV_against_the_top_on_the_structures_mesh": -0.34, "parting_Al1–N6_Å": 4.53, "bonded": "Al to 3 Al; N to 2 Al; N to 1 Al"}}, "at_the_top": {"bonds_to_the_slab_Å": {"Al1–Al(s)": [2.6, 2.6, 3.11], "N6–Al(s)": [1.85], "N15–Al(s)": [2.0]}, "own_bonds_Å": {"C2–N6": 1.46, "N6–C7": 1.46, "Al1–N15": 1.99, "C11–N15": 1.48, "N15–C16": 1.48, "Al1–H20": 1.61}, "bader_charge_e": -0.68, "bader_charges_e": {"Al1": 1.72, "C2": 0.33, "N6": -1.39, "C7": 0.33, "C11": 0.28, "N15": -1.5, "C16": 0.28}, "work_function_eV": {"clean": 4.06, "with_it": 3.79}, "largest_move_of_a_slab_atom_Å": 0.64, "wavenumbers_cm-1": "59i 76 85 106 111 149 155 199 209 214 233 235 242 250 271 276 292 309 407 441 494 498 603 880 933 1012 1031 1065 1073 1089 1110 1130 1137 1201 1222 1378 1378 1400 1405 1405 1418 1419 1434 1435 1436 1450 1452 1789 2865 2868 2890 2893 2910 2917 2946 2947 2948 2951 2989 2990", "structure_Å": "Al1 0.00 0.00 2.14; C2 -3.45 1.76 2.75; H3 -4.23 2.44 3.16; H4 -2.96 1.26 3.61; H5 -3.95 0.98 2.16; N6 -2.48 2.48 1.94; C7 -1.76 3.45 2.75; H8 -2.44 4.23 3.16; H9 -0.98 3.95 2.16; H10 -1.26 2.96 3.61; C11 0.89 -2.59 2.98; H12 0.00 -2.98 2.47; H13 1.66 -3.39 3.01; H14 0.62 -2.32 4.01; N15 1.40 -1.40 2.25; C16 2.59 -0.89 2.98; H17 3.39 -1.65 3.01; H18 2.98 0.01 2.47; H19 2.32 -0.62 4.01; H20 -0.40 0.40 3.64; Al(s) -1.54 -1.08 0.33; Al(s) 1.08 1.54 0.33; Al(s) 1.79 -1.79 0.33; Al(s) -1.99 1.99 0.23"}}, "notes": ["No barrier was sought between the gas and its adsorbed state."], "run_times": ["a search for a fragment's poses with the learned potential PET-MAD (108 atoms): 678 s on 16 vCPUs (AMD EPYC).", "a search for a step's saddles with the learned potential PET-MAD (108 atoms): 1,105 s on 16 vCPUs (AMD EPYC).", "rev-vdW-DF2 search for a saddle and its ends in our DFT code, with the learned potential PET-MAD choosing the steps (108 atoms): 666 s on 16 vCPUs (AMD EPYC).", "rev-vdW-DF2 relaxation of a slab in our DFT code (88 atoms): 45 s on 16 vCPUs (AMD EPYC).", "rev-vdW-DF2 single point on a slab in our DFT code, with a search for lower electronic states, 3 runs (88 to 108 atoms): 29 to 286 s each on 16 vCPUs (AMD EPYC).", "r²SCAN+rVV10 single point on a slab in our DFT code, with a search for lower electronic states, 2 runs (88 to 108 atoms): 112 to 135 s each on 16 vCPUs (AMD EPYC).", "optB88-vdW single point on a slab in our DFT code, with a search for lower electronic states, 2 runs (88 to 108 atoms): 32 to 66 s each on 16 vCPUs (AMD EPYC).", "RPBE single point on a slab in our DFT code, with a search for lower electronic states, 2 runs (88 to 108 atoms): 32 to 34 s each on 16 vCPUs (AMD EPYC).", "searches for saddles and their ends with a learned potential, and not DFT (108 atoms): 42 s on one shared H100.", "rev-vdW-DF2 force constants of an adsorbate by finite differences in our DFT code, 4 runs (108 atoms): 612 to 1,046 s each on 16 vCPUs (AMD EPYC)."]}